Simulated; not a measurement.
{"material": "amorphous In₆₆Sn₂₄W₁₀ oxide", "family": "amorphous oxide semiconductors", "design": {"base": "In", "second": "W", "second_percent": 10, "third": "Sn", "third_percent": 24, "fourth": null, "fourth_percent": 0}, "nominal_atomic_percent": {"In": 23.83, "O": 63.9, "Sn": 8.66, "W": 3.61}, "method": "One cell of this glass, which learned potentials quenched from the melt and DFT then relaxed. One cell's values scatter about the glass's. Springs kept the hot anions from pairing. So fast a quench leaves more disorder than a real glass has, and the composition may really crystallise or unmix. VASP then calculated the cells in r²SCAN+rVV10 at one k-point, without spin. A cell counts as relaxed if no force is over 0.15 eV/Å. A learned potential proposes how the ions follow a strain or a field, and directions in which it slides are pinned. That can leave one cell's modulus a fifth too high. The moduli are Voigt's averages, an upper bound. Neighbours are counted within 1.32 times the cation's usual distance to its three nearest anions, and their means are over the cations. The mean bond length averages each kind of bond's median. The formation energy is from the elements' crystals and molecules, whose runs had their own cutoff and k-meshes, with no correction. The electrons' responses are plain r²SCAN's. ε∞ is from our DFT code, by perturbation theory on a 3×3×3 mesh, with the cells as VASP had relaxed them. The ions' part of κ is VASP's, with Born charges from a finite field at one k-point. The spectrum is VASP's, of independent electrons on a 3×3×3 mesh, with the empty bands raised by HSE06's shift. Tauc's line is fitted where α is 30,000 to 200,000 per cm, and no gap is given where it ends well below the cells' lowest transitions. The index is at 633 nm, from our DFT code's ε∞, with that spectrum's dispersion.", "check_against_measurements": {"summary": "Against measurements on dense films and bulk glasses of oxides and oxynitrides, this method's mean error, and its root-mean-square error in a change, were: density 1% low and 5% (45 cases); Young's modulus 18% low and 21% (29 cases); index 1% high and 3% (34 cases); dielectric constant κ 3% low and 37% (76 cases); Tauc gap 13% low and 23% (31 cases, and 1 with no value). Over amorphous materials of all sorts, they were 1% high and 2% for 50 bond lengths, and 1% high and 13% for 53 coordination numbers. No formation energy or thermal conductivity was compared. Those cases had ε∞ from VASP's finite field at one k-point, so the index and κ with our DFT code's ε∞ haven't been compared with measurements.", "properties": {"density": {"bar": "met", "least_change_taken_as_resolved": "12%"}, "Young's modulus": {"bar": "missed, with an error in a change of 21% (23% among films), against a bar of 11% and 64% for predicting no change", "least_change_taken_as_resolved": "26%"}, "refractive index": {"bar": "missed, with an error in a change of 4.1% among films, against a bar of 3.5% and 19% for predicting no change", "least_change_taken_as_resolved": "7%"}, "dielectric constant κ": {"bar": "missed, with an error in a change of 37% (45% among films), against a bar of 15% and 90% for predicting no change", "least_change_taken_as_resolved": "57%"}, "mean bond length": {"bar": "missed, with an error in a change of 2.7% among films, against a bar of 2% and 22% for predicting no change", "least_change_taken_as_resolved": "4%"}, "mean coordination number": {"bar": "missed, with an error in a change of 13% (15% among films), against a bar of 10% and 69% for predicting no change", "least_change_taken_as_resolved": "17%"}}}, "atoms_in_the_cell": {"In": 24, "O": 63, "Sn": 9, "W": 3}, "density_g_per_cm3": 6.785, "youngs_modulus_gpa": 102.875, "mean_coordination": 5.5, "mean_bond_length_angstrom": 2.103, "formation_energy_ev_per_atom": -1.821, "static_dielectric_constant": 15.759, "refractive_index": 2.146, "bulk_modulus_gpa": 88.861, "shear_modulus_gpa": 39.354, "electronic_dielectric_constant": 4.366, "hse06_gap_between_levels_at_gamma_ev": 2.662, "failures": [], "structure_from_the_learned_potential": {"cubic_cell_side_angstrom": 11.003, "positions_angstrom": {"In": [[0.009, 8.696, 10.222], [9.22, 8.347, 3.975], [4.905, 2.321, 7.589], [9.316, 5.508, 5.731], [10.331, 10.78, 6.645], [3.956, 7.568, 8.822], [3.596, 3.962, 4.075], [7.427, 10.93, 9.023], [8.131, 2.623, 0.895], [4.595, 8.42, 3.753], [4.458, 0.936, 4.049], [10.413, 2.927, 4.055], [1.986, 1.863, 6.745], [1.661, 4.857, 6.617], [10.046, 4.906, 9.278], [7.004, 3.463, 3.737], [6.243, 4.779, 9.245], [2.312, 4.336, 9.691], [6.051, 5.956, 6.082], [8.363, 2.572, 6.89], [4.349, 2.897, 0.732], [2.911, 9.643, 6.494], [2.976, 9.37, 0.944], [10.216, 1.472, 9.849]], "O": [[6.14, 1.943, 1.162], [8.083, 8.253, 2.137], [8.509, 0.601, 10.787], [10.13, 7.021, 8.562], [0.951, 3.242, 5.501], [9.114, 0.918, 8.078], [1.823, 9.92, 10.289], [5.541, 4.66, 4.569], [2.582, 2.596, 10.72], [8.049, 5.699, 9.489], [6.47, 1.548, 4.335], [0.36, 1.094, 0.642], [4.578, 9.226, 7.72], [10.904, 7.325, 3.083], [2.844, 5.601, 5.03], [4.26, 8.147, 10.838], [0.594, 1.419, 3.284], [6.163, 6.209, 0.226], [4.534, 10.205, 2.523], [0.464, 4.616, 0.028], [10.248, 8.84, 5.774], [2.238, 7.847, 7.532], [8.607, 3.706, 5.012], [3.809, 2.276, 5.563], [0.909, 1.566, 8.72], [9.84, 10.406, 3.311], [1.374, 10.988, 6.109], [8.778, 2.059, 2.801], [10.365, 4.456, 2.636], [4.551, 10.285, 5.235], [7.46, 9.166, 7.855], [6.516, 9.913, 10.7], [7.247, 4.332, 1.898], [10.324, 9.785, 0.935], [3.886, 0.317, 0.206], [2.639, 8.427, 4.678], [9.345, 6.162, 0.998], [3.615, 5.872, 10.235], [0.307, 6.339, 5.751], [7.633, 9.821, 4.98], [9.367, 1.226, 5.416], [7.338, 10.739, 2.176], [3.348, 7.586, 2.137], [1.67, 5.525, 2.506], [8.823, 8.659, 10.097], [3.82, 2.415, 2.758], [8.278, 6.405, 4.039], [1.676, 10.108, 2.39], [1.016, 5.349, 8.493], [5.644, 7.878, 5.433], [6.354, 0.625, 7.359], [4.085, 4.85, 1.542], [10.979, 9.539, 8.268], [7.934, 6.631, 6.753], [6.559, 3.65, 7.307], [9.702, 4.122, 7.364], [5.679, 6.975, 2.47], [3.017, 3.617, 7.737], [9.14, 3.209, 10.217], [5.454, 6.314, 8.069], [3.432, 0.82, 8.059], [5.219, 3.112, 9.739], [0.779, 7.227, 0.446]], "Sn": [[5.663, 0.026, 1.082], [2.451, 0.786, 9.81], [0.283, 7.848, 7.182], [8.147, 7.458, 8.591], [1.622, 6.907, 3.963], [8.135, 0.45, 3.923], [6.125, 9.654, 6.404], [8.34, 9.658, 0.761], [7.615, 6.304, 2.06]], "W": [[0.093, 5.734, 1.449], [0.231, 0.08, 2.158], [4.502, 6.509, 0.934]]}}, "structure_relaxed_by_dft": {"cubic_cell_side_angstrom": 10.963, "positions_angstrom": {"In": [[10.84, 8.564, 10.109], [9.299, 8.296, 3.872], [4.779, 2.437, 7.651], [9.203, 5.406, 5.61], [10.252, 10.77, 6.601], [3.995, 7.708, 8.835], [3.269, 3.974, 4.154], [7.291, 0.038, 8.91], [8.094, 2.542, 0.856], [4.55, 8.452, 3.713], [4.44, 0.955, 4.064], [10.301, 2.76, 4.132], [1.95, 1.846, 6.755], [1.513, 4.811, 6.777], [9.852, 4.846, 9.14], [6.638, 3.464, 3.629], [6.024, 4.919, 9.299], [2.376, 4.421, 9.805], [5.932, 5.817, 6.112], [8.059, 2.52, 6.766], [4.311, 2.73, 0.718], [2.939, 9.734, 6.559], [2.362, 8.753, 0.922], [10.171, 1.404, 9.751]], "O": [[6.147, 1.843, 1.236], [8.283, 8.149, 1.978], [8.418, 0.614, 10.662], [9.985, 6.976, 8.404], [0.97, 3.263, 5.459], [9.059, 0.953, 7.987], [1.847, 9.783, 10.144], [5.295, 4.726, 4.452], [2.536, 2.593, 10.635], [7.961, 5.611, 9.399], [6.495, 1.503, 4.249], [0.463, 1.083, 0.527], [4.672, 9.289, 7.706], [0.171, 7.23, 3.031], [2.927, 5.629, 5.466], [4.176, 8.132, 10.932], [0.714, 1.458, 3.239], [6.288, 6.231, 0.268], [4.478, 10.241, 2.615], [0.969, 4.675, 0.491], [10.265, 8.84, 5.664], [2.208, 7.903, 7.574], [8.358, 3.619, 4.867], [3.734, 2.271, 5.574], [0.892, 1.474, 8.632], [9.86, 10.299, 3.258], [1.333, 10.958, 6.058], [9.062, 1.751, 2.548], [10.375, 4.423, 2.849], [4.62, 10.267, 5.279], [7.527, 9.261, 7.719], [6.435, 9.875, 10.56], [7.343, 4.271, 1.877], [10.257, 9.838, 0.785], [3.931, 0.536, 0.155], [2.634, 8.491, 4.728], [9.526, 5.985, 0.956], [3.908, 5.859, 9.966], [0.268, 6.295, 5.763], [7.615, 9.703, 4.851], [9.28, 1.188, 5.317], [7.248, 10.534, 2.121], [3.357, 7.387, 2.256], [1.856, 5.256, 2.993], [8.679, 8.458, 10.037], [3.966, 2.541, 2.816], [8.42, 6.368, 3.881], [1.631, 10.103, 2.3], [0.875, 5.229, 8.681], [5.542, 7.717, 5.363], [6.438, 1.114, 7.354], [4.076, 4.839, 1.309], [10.825, 9.527, 8.23], [7.876, 6.65, 6.558], [6.281, 3.972, 7.228], [9.541, 4.012, 7.218], [5.755, 7.001, 2.445], [2.943, 3.627, 7.819], [9.344, 3.215, 10.323], [5.803, 6.74, 8.184], [3.401, 0.774, 8.042], [5.267, 3.094, 9.744], [0.942, 7.299, 0.42]], "Sn": [[5.537, 10.873, 1.066], [2.394, 0.736, 9.822], [0.244, 7.875, 7.131], [7.923, 7.384, 8.456], [1.76, 6.812, 4.24], [8.111, 0.382, 3.783], [6.165, 9.396, 6.261], [8.275, 9.623, 0.64], [7.701, 6.253, 1.945]], "W": [[0.184, 5.64, 1.751], [0.209, 0.168, 2.1], [4.593, 6.514, 0.968]]}}, "run_times": ["r²SCAN response to a field in our DFT code, 4 runs (99 to 103 atoms): 29 to 35 s each on one H100."]}